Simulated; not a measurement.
{"series": "on bare β-Si₃N₄(0001): MCl₄ dissociates at its bond to Cl", "what_changes": "the central atom M", "about": "These values are gathered from the members' own records, and the series may have further members that aren't given here. A pair of members is compared in the methods that have both. The methods disagree on it if two put it in opposite orders, each by more than any stated margin, and it's otherwise too close to tell if one is within that margin. Signs are counted likewise. A percentage is null where the mean size is within the margin. Agreement between methods doesn't show that they're right.", "quantities": [{"quantity": "the barrier from the lowest earlier minimum on the surface to the saddle, in eV", "methods_and_checks": ["Plane-wave PAW DFT on slabs in VASP 6.6.1, with no zero-point terms. A learned potential proposed the structures, r²SCAN+rVV10 converged them, and any other method is a single point on those. This sort of step missed our check against measurements. Against 2 measured activation energies of water's and methanol's sticking on Si(001), with zero-point terms added, r²SCAN+rVV10 was off by 0.45 eV on average (123% of their mean size), and too low in each. On the same structures the error was 0.27 eV (74%) in HSE06-D3(BJ), 0.33 eV (92%) in rev-vdW-DF2, 0.15 eV (40%) in RPBE. An apparent activation energy of sticking is only a rough measure of the saddle's energy from the gas. No precursor was checked. These checks, and any counts of repeated searches, are from calculations in our DFT code, another code. On our DFT code's structures for 81 cases, VASP's barriers and energies differed from that code's by a mean 0.016 eV in r²SCAN+rVV10 (1.4% of their mean size), by 0.009 eV or less in HSE06-D3(BJ) and RPBE (under 1%), and by 0.031 eV in rev-vdW-DF2 (3%). In the 38 quickest of 64 cases that were repeated whole, r²SCAN+rVV10's values differed by a median 0.013 eV (1%). But three of those searches ended with another path or site, and had values up to fourfold, or 1.5 eV, apart. RPBE has no dispersion term, so can put a state that dispersion binds, as it does a large adsorbed molecule, far too high. The methods' agreement is therefore also counted without it."], "members": [{"member": "Si", "note": "Its own record lists a doubt.", "r²SCAN+rVV10": 0.09, "HSE06-D3(BJ)": 0.1, "rev-vdW-DF2": 0.12, "RPBE": 0.08}, {"member": "Zr", "note": "Its own record lists a doubt.", "r²SCAN+rVV10": 2.2, "HSE06-D3(BJ)": 2.37, "rev-vdW-DF2": 1.86, "RPBE": 2.05}], "agreement": {"margin": 0.03, "all methods but RPBE": {"on_each_member's_sign": {"agree": 2, "disagree": 0}, "on_each_pair's_order": {"agree": 1, "disagree": 0}}, "all methods": {"on_each_member's_sign": {"agree": 2, "disagree": 0}, "on_each_pair's_order": {"agree": 1, "disagree": 0}}, "HSE06-D3(BJ) against r²SCAN+rVV10": {"on_each_member's_sign": {"agree": 2, "disagree": 0}, "on_each_pair's_order": {"agree": 1, "disagree": 0}, "mean_difference": 0.09, "mean_absolute_difference_as_percent_of_the_mean_size": 7.9, "mean_absolute_difference_in_changes_between_members_as_percent_of_their_mean_size": 7.6}, "rev-vdW-DF2 against r²SCAN+rVV10": {"on_each_member's_sign": {"agree": 2, "disagree": 0}, "on_each_pair's_order": {"agree": 1, "disagree": 0}, "mean_difference": -0.155, "mean_absolute_difference_as_percent_of_the_mean_size": 16.2, "mean_absolute_difference_in_changes_between_members_as_percent_of_their_mean_size": 17.5}, "RPBE against r²SCAN+rVV10": {"on_each_member's_sign": {"agree": 2, "disagree": 0}, "on_each_pair's_order": {"agree": 1, "disagree": 0}, "mean_difference": -0.08, "mean_absolute_difference_as_percent_of_the_mean_size": 7.0, "mean_absolute_difference_in_changes_between_members_as_percent_of_their_mean_size": 6.6}}}, {"quantity": "the largest rise on the whole way from the reactants to the products, any desorption included, in eV", "methods_and_checks": ["Plane-wave PAW DFT on slabs in VASP 6.6.1, with no zero-point terms. A learned potential proposed the structures, r²SCAN+rVV10 converged them, and any other method is a single point on those. This sort of step missed our check against measurements. Against 2 measured activation energies of water's and methanol's sticking on Si(001), with zero-point terms added, r²SCAN+rVV10 was off by 0.45 eV on average (123% of their mean size), and too low in each. On the same structures the error was 0.27 eV (74%) in HSE06-D3(BJ), 0.33 eV (92%) in rev-vdW-DF2, 0.15 eV (40%) in RPBE. An apparent activation energy of sticking is only a rough measure of the saddle's energy from the gas. No precursor was checked. These checks, and any counts of repeated searches, are from calculations in our DFT code, another code. On our DFT code's structures for 81 cases, VASP's barriers and energies differed from that code's by a mean 0.016 eV in r²SCAN+rVV10 (1.4% of their mean size), by 0.009 eV or less in HSE06-D3(BJ) and RPBE (under 1%), and by 0.031 eV in rev-vdW-DF2 (3%). In the 38 quickest of 64 cases that were repeated whole, r²SCAN+rVV10's values differed by a median 0.013 eV (1%). But three of those searches ended with another path or site, and had values up to fourfold, or 1.5 eV, apart. RPBE has no dispersion term, so can put a state that dispersion binds, as it does a large adsorbed molecule, far too high. The methods' agreement is therefore also counted without it."], "members": [{"member": "Si", "note": "Its own record lists a doubt.", "r²SCAN+rVV10": 0.09, "HSE06-D3(BJ)": 0.1, "rev-vdW-DF2": 0.12, "RPBE": 0.08}, {"member": "Zr", "note": "Its own record lists a doubt.", "r²SCAN+rVV10": 2.2, "HSE06-D3(BJ)": 2.37, "rev-vdW-DF2": 1.86, "RPBE": 2.05}], "agreement": {"margin": 0.03, "all methods but RPBE": {"on_each_member's_sign": {"agree": 2, "disagree": 0}, "on_each_pair's_order": {"agree": 1, "disagree": 0}}, "all methods": {"on_each_member's_sign": {"agree": 2, "disagree": 0}, "on_each_pair's_order": {"agree": 1, "disagree": 0}}, "HSE06-D3(BJ) against r²SCAN+rVV10": {"on_each_member's_sign": {"agree": 2, "disagree": 0}, "on_each_pair's_order": {"agree": 1, "disagree": 0}, "mean_difference": 0.09, "mean_absolute_difference_as_percent_of_the_mean_size": 7.9, "mean_absolute_difference_in_changes_between_members_as_percent_of_their_mean_size": 7.6}, "rev-vdW-DF2 against r²SCAN+rVV10": {"on_each_member's_sign": {"agree": 2, "disagree": 0}, "on_each_pair's_order": {"agree": 1, "disagree": 0}, "mean_difference": -0.155, "mean_absolute_difference_as_percent_of_the_mean_size": 16.2, "mean_absolute_difference_in_changes_between_members_as_percent_of_their_mean_size": 17.5}, "RPBE against r²SCAN+rVV10": {"on_each_member's_sign": {"agree": 2, "disagree": 0}, "on_each_pair's_order": {"agree": 1, "disagree": 0}, "mean_difference": -0.08, "mean_absolute_difference_as_percent_of_the_mean_size": 7.0, "mean_absolute_difference_in_changes_between_members_as_percent_of_their_mean_size": 6.6}}}, {"quantity": "the saddle's energy from the gas, in eV", "methods_and_checks": ["Plane-wave PAW DFT on slabs in VASP 6.6.1, with no zero-point terms. A learned potential proposed the structures, r²SCAN+rVV10 converged them, and any other method is a single point on those. This sort of step missed our check against measurements. Against 2 measured activation energies of water's and methanol's sticking on Si(001), with zero-point terms added, r²SCAN+rVV10 was off by 0.45 eV on average (123% of their mean size), and too low in each. On the same structures the error was 0.27 eV (74%) in HSE06-D3(BJ), 0.33 eV (92%) in rev-vdW-DF2, 0.15 eV (40%) in RPBE. An apparent activation energy of sticking is only a rough measure of the saddle's energy from the gas. No precursor was checked. These checks, and any counts of repeated searches, are from calculations in our DFT code, another code. On our DFT code's structures for 81 cases, VASP's barriers and energies differed from that code's by a mean 0.016 eV in r²SCAN+rVV10 (1.4% of their mean size), by 0.009 eV or less in HSE06-D3(BJ) and RPBE (under 1%), and by 0.031 eV in rev-vdW-DF2 (3%). In the 38 quickest of 64 cases that were repeated whole, r²SCAN+rVV10's values differed by a median 0.013 eV (1%). But three of those searches ended with another path or site, and had values up to fourfold, or 1.5 eV, apart. RPBE has no dispersion term, so can put a state that dispersion binds, as it does a large adsorbed molecule, far too high. The methods' agreement is therefore also counted without it."], "members": [{"member": "Si", "note": "Its own record lists a doubt.", "r²SCAN+rVV10": -2.83, "HSE06-D3(BJ)": -3.15, "rev-vdW-DF2": -2.61, "RPBE": -0.99}, {"member": "Zr", "note": "Its own record lists a doubt.", "r²SCAN+rVV10": -3.76, "HSE06-D3(BJ)": -4.12, "rev-vdW-DF2": -3.65, "RPBE": -1.39}], "agreement": {"margin": 0.03, "all methods but RPBE": {"on_each_member's_sign": {"agree": 2, "disagree": 0}, "on_each_pair's_order": {"agree": 1, "disagree": 0}}, "all methods": {"on_each_member's_sign": {"agree": 2, "disagree": 0}, "on_each_pair's_order": {"agree": 1, "disagree": 0}}, "HSE06-D3(BJ) against r²SCAN+rVV10": {"on_each_member's_sign": {"agree": 2, "disagree": 0}, "on_each_pair's_order": {"agree": 1, "disagree": 0}, "mean_difference": -0.34, "mean_absolute_difference_as_percent_of_the_mean_size": 10.3, "mean_absolute_difference_in_changes_between_members_as_percent_of_their_mean_size": 4.3}, "rev-vdW-DF2 against r²SCAN+rVV10": {"on_each_member's_sign": {"agree": 2, "disagree": 0}, "on_each_pair's_order": {"agree": 1, "disagree": 0}, "mean_difference": 0.165, "mean_absolute_difference_as_percent_of_the_mean_size": 5.0, "mean_absolute_difference_in_changes_between_members_as_percent_of_their_mean_size": 11.8}, "RPBE against r²SCAN+rVV10": {"on_each_member's_sign": {"agree": 2, "disagree": 0}, "on_each_pair's_order": {"agree": 1, "disagree": 0}, "mean_difference": 2.1, "mean_absolute_difference_as_percent_of_the_mean_size": 63.9, "mean_absolute_difference_in_changes_between_members_as_percent_of_their_mean_size": 57.0}}}, {"quantity": "the adsorption energy, in eV", "methods_and_checks": ["Plane-wave PAW DFT on slabs in VASP 6.6.1, with no zero-point terms. A learned potential proposed the structures, r²SCAN+rVV10 converged them, and any other method is a single point on those. This sort of step missed our check against measurements. Against 2 measured activation energies of water's and methanol's sticking on Si(001), with zero-point terms added, r²SCAN+rVV10 was off by 0.45 eV on average (123% of their mean size), and too low in each. On the same structures the error was 0.27 eV (74%) in HSE06-D3(BJ), 0.33 eV (92%) in rev-vdW-DF2, 0.15 eV (40%) in RPBE. An apparent activation energy of sticking is only a rough measure of the saddle's energy from the gas. No precursor was checked. These checks, and any counts of repeated searches, are from calculations in our DFT code, another code. On our DFT code's structures for 81 cases, VASP's barriers and energies differed from that code's by a mean 0.016 eV in r²SCAN+rVV10 (1.4% of their mean size), by 0.009 eV or less in HSE06-D3(BJ) and RPBE (under 1%), and by 0.031 eV in rev-vdW-DF2 (3%). In the 38 quickest of 64 cases that were repeated whole, r²SCAN+rVV10's values differed by a median 0.013 eV (1%). But three of those searches ended with another path or site, and had values up to fourfold, or 1.5 eV, apart. RPBE has no dispersion term, so can put a state that dispersion binds, as it does a large adsorbed molecule, far too high. The methods' agreement is therefore also counted without it."], "members": [{"member": "Si", "note": "Its own record lists a doubt.", "r²SCAN+rVV10": -2.92, "HSE06-D3(BJ)": -3.25, "rev-vdW-DF2": -2.73, "RPBE": -1.06}, {"member": "Zr", "note": "Its own record lists a doubt.", "r²SCAN+rVV10": -5.96, "HSE06-D3(BJ)": -6.5, "rev-vdW-DF2": -5.51, "RPBE": -3.44}], "agreement": {"margin": 0.03, "all methods but RPBE": {"on_each_member's_sign": {"agree": 2, "disagree": 0}, "on_each_pair's_order": {"agree": 1, "disagree": 0}}, "all methods": {"on_each_member's_sign": {"agree": 2, "disagree": 0}, "on_each_pair's_order": {"agree": 1, "disagree": 0}}, "HSE06-D3(BJ) against r²SCAN+rVV10": {"on_each_member's_sign": {"agree": 2, "disagree": 0}, "on_each_pair's_order": {"agree": 1, "disagree": 0}, "mean_difference": -0.435, "mean_absolute_difference_as_percent_of_the_mean_size": 9.8, "mean_absolute_difference_in_changes_between_members_as_percent_of_their_mean_size": 6.9}, "rev-vdW-DF2 against r²SCAN+rVV10": {"on_each_member's_sign": {"agree": 2, "disagree": 0}, "on_each_pair's_order": {"agree": 1, "disagree": 0}, "mean_difference": 0.32, "mean_absolute_difference_as_percent_of_the_mean_size": 7.2, "mean_absolute_difference_in_changes_between_members_as_percent_of_their_mean_size": 8.6}, "RPBE against r²SCAN+rVV10": {"on_each_member's_sign": {"agree": 2, "disagree": 0}, "on_each_pair's_order": {"agree": 1, "disagree": 0}, "mean_difference": 2.19, "mean_absolute_difference_as_percent_of_the_mean_size": 49.3, "mean_absolute_difference_in_changes_between_members_as_percent_of_their_mean_size": 21.7}}}, {"quantity": "the reaction energy, in eV", "methods_and_checks": ["Plane-wave PAW DFT on slabs in VASP 6.6.1, with no zero-point terms. A learned potential proposed the structures, r²SCAN+rVV10 converged them, and any other method is a single point on those. This sort of step missed our check against measurements. Against 2 measured activation energies of water's and methanol's sticking on Si(001), with zero-point terms added, r²SCAN+rVV10 was off by 0.45 eV on average (123% of their mean size), and too low in each. On the same structures the error was 0.27 eV (74%) in HSE06-D3(BJ), 0.33 eV (92%) in rev-vdW-DF2, 0.15 eV (40%) in RPBE. An apparent activation energy of sticking is only a rough measure of the saddle's energy from the gas. No precursor was checked. These checks, and any counts of repeated searches, are from calculations in our DFT code, another code. On our DFT code's structures for 81 cases, VASP's barriers and energies differed from that code's by a mean 0.016 eV in r²SCAN+rVV10 (1.4% of their mean size), by 0.009 eV or less in HSE06-D3(BJ) and RPBE (under 1%), and by 0.031 eV in rev-vdW-DF2 (3%). In the 38 quickest of 64 cases that were repeated whole, r²SCAN+rVV10's values differed by a median 0.013 eV (1%). But three of those searches ended with another path or site, and had values up to fourfold, or 1.5 eV, apart. RPBE has no dispersion term, so can put a state that dispersion binds, as it does a large adsorbed molecule, far too high. The methods' agreement is therefore also counted without it."], "members": [{"member": "Si", "note": "Its own record lists a doubt.", "r²SCAN+rVV10": -3.37, "HSE06-D3(BJ)": -3.69, "rev-vdW-DF2": -3.12, "RPBE": -1.5}, {"member": "Zr", "note": "Its own record lists a doubt.", "r²SCAN+rVV10": -6.31, "HSE06-D3(BJ)": -6.91, "rev-vdW-DF2": -5.85, "RPBE": -3.7}], "agreement": {"margin": 0.03, "all methods but RPBE": {"on_each_member's_sign": {"agree": 2, "disagree": 0}, "on_each_pair's_order": {"agree": 1, "disagree": 0}}, "all methods": {"on_each_member's_sign": {"agree": 2, "disagree": 0}, "on_each_pair's_order": {"agree": 1, "disagree": 0}}, "HSE06-D3(BJ) against r²SCAN+rVV10": {"on_each_member's_sign": {"agree": 2, "disagree": 0}, "on_each_pair's_order": {"agree": 1, "disagree": 0}, "mean_difference": -0.46, "mean_absolute_difference_as_percent_of_the_mean_size": 9.5, "mean_absolute_difference_in_changes_between_members_as_percent_of_their_mean_size": 9.5}, "rev-vdW-DF2 against r²SCAN+rVV10": {"on_each_member's_sign": {"agree": 2, "disagree": 0}, "on_each_pair's_order": {"agree": 1, "disagree": 0}, "mean_difference": 0.355, "mean_absolute_difference_as_percent_of_the_mean_size": 7.3, "mean_absolute_difference_in_changes_between_members_as_percent_of_their_mean_size": 7.1}, "RPBE against r²SCAN+rVV10": {"on_each_member's_sign": {"agree": 2, "disagree": 0}, "on_each_pair's_order": {"agree": 1, "disagree": 0}, "mean_difference": 2.24, "mean_absolute_difference_as_percent_of_the_mean_size": 46.3, "mean_absolute_difference_in_changes_between_members_as_percent_of_their_mean_size": 25.2}}}]}